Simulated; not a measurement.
{"formula": "Ba2MgTeO6", "space_group": "Fm-3m", "property": "surface energy and band edges", "of": {"face": "(1 1 0)", "termination": "2 O, with Ba2MgTeO2 at 1.37 Å beneath it as cut"}, "method": {"name": "r²SCAN on a slab, with HSE06 for the band edges that are marked so", "program": "dft", "known_error": "In our tests on ten faces, ionisation energies were on average 0.4 eV off in HSE06 and 0.8 in r²SCAN, and up to 1.1 and 1.7 too low (MgO), and seven faces' affinities 0.3 and 0.4 eV off on average, and up to 0.9 and 1.2; the surface energy is untested."}, "notes": ["The band edges are the crystal's own, and leave out the face's states in the gap.", "The cut parts a slightly buckled plane of atoms, and a face that ends in the whole plane can have very different values.", "The cut breaks 25.6 Ba–O (2.88 Å) and 8.5 Mg–O (2.13 Å) bonds per nm², for the two new faces together.", "The slab is bare and stoichiometric. A learned potential (PET-OMat) chose its cut and starting positions, from which r²SCAN relaxed it, with its middle held. A reconstruction may have been missed.", "The values leave out spin–orbit coupling.", "The remaining notes are on the crystal's structure and ground state.", "The gap in r²SCAN is typically 20 to 30% too narrow, by our tests."], "structure": {"cell": {"a": 8.138}, "sites": [["Ba", "8c", 0.25, 0.25, 0.25], ["Mg", "4a", 0, 0, 0], ["Te", "4b", 0.5, 0.5, 0.5], ["O", "24e", 0.2617, 0, 0]], "relaxed_in": "r²SCAN", "starting_structure": "a calculated one from the Materials Cloud three-dimensional crystals database, as copied in the data set Massive Atomic Diversity", "slab": {"atoms": 60, "thickness_A": 17.3, "surface_cell": {"a": 5.75, "b": 8.14, "gamma": 90.0}}}, "values": {"surface_energy_J_per_m2": 1.25, "ionisation_energy_eV": 6.45, "electron_affinity_eV": 3.54, "ionisation_energy_hse06_eV": 7.23, "electron_affinity_hse06_eV": 3.29, "gap_at_face_eV": 2.4, "filled_surface_states_above_valence_top_eV": 0.5, "tensile_surface_stress_averaged_over_directions_N_per_m": 0.4, "outer_atoms_move_out_from_slab_middle_A": {"O": -0.13}}, "ground_state": {"method": "r²SCAN", "program": "dft", "energy_above_hull_meV_per_atom": 0, "magnetic_order": "none"}, "run_times": {"this_property": ["The learned potential PET-OMat, first guess at the structure, which DFT may not use (10 atoms): 9 s on 4 vCPUs (AMD EPYC).", "The learned potential PET-OMat, screening and relaxations of candidate slabs, 3 runs (at most 128 atoms): from 90 s (1 face) to 5.0 min (7 faces) on 16 vCPUs (AMD EPYC), summing to 8.4 min.", "r²SCAN relaxation in a fixed cell, 8 runs (cell with vacuum): from 12 s (30 atoms, 9 k-points, 4 steps) to 2.0 min (100 atoms, 6 k-points, 7 steps) on 16 vCPUs, summing to 4.5 min.", "r²SCAN single point, 11 runs: from 10 s (10 atoms, 96 k-points) to 80 s (40 atoms, 12 k-points, cell with vacuum) on 4 vCPUs (Intel Xeon), summing to 5.4 min.", "r²SCAN single point, 6 runs (cell with vacuum): from 9 s (60 atoms, 12 k-points) to 59 s (100 atoms, 12 k-points) on 16 vCPUs, summing to 2.7 min.", "r²SCAN single point with band energies, 4 runs (cell with vacuum): from 37 s (50 atoms, 25 k-points, bands at 17 k-points) to 2.0 min (100 atoms, 12 k-points, bands at 18 k-points) on 16 vCPUs (Intel Xeon), summing to 5.0 min.", "r²SCAN single point with band energies (10 atoms, 4×4×4 k-mesh, bands at 1 k-point): 6 s on 4 vCPUs (Intel Xeon).", "HSE06 single point (10 atoms, 4×4×4 k-mesh): 7 s on 16 vCPUs (AMD EPYC).", "HSE06 single point, 4 runs (cell with vacuum): from 34 s (30 atoms, 9 k-points) to 2.4 min (60 atoms, 6 k-points) on 16 vCPUs (Intel Xeon), summing to 4.7 min.", "Together these used 7.1 vCPU-hours.", "These runs were for 4 cuts of its faces together."]}}